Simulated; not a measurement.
{"formula": "K4CuNp3O12", "space_group": "I4/mmm", "property": "effective masses", "method": {"name": "r²SCAN without spin–orbit coupling or phonons, as the bare bands' conductivity masses, averaged over each edge's carriers at 300 K", "program": "The DFT code and BoltzTraP2 26.3.1"}, "notes": ["A carrier's mass is the harmonic mean over directions.", "The distance to the next band is the least at one k-point, among the states within 0.1 eV of the edge.", "A density-of-states mass is that of one band with both spins which would hold as many carriers.", "The moments are held in their order, which a real crystal may have lost at 300 K. Another order, even of nearly the same energy, can halve or double a heavy mass.", "Values are capped at 50 mₑ. A heavier mass is only rough, and the interpolation's noise can make it far too light.", "The calculated cell is nearly 4 copies of a smaller one. That folds the bands, so the next band can be the same one, brought from another wavevector.", "In reality an actinide's 5f bands are much changed by spin–orbit coupling and by correlation, which are left out, so the figures for any edge that is made of them are only a rough guide.", "The remaining notes are on the crystal's structure and ground state.", "A partly filled 5f shell has several states in r²SCAN, and a calculation can end in one that is up to 0.1 eV per atom above the lowest, with another gap and another ranking of the magnetic orders. An order of the 5f electrons can distort a crystal far more here than it really does: in our tests it strained a cubic one by 3.5%.", "The ground state's moments on neptunium are the spins alone, without the orbital moments that spin–orbit coupling brings. The real moments on neptunium, and their order, may be quite different, or they may vanish.", "r²SCAN puts the filled 5f levels of neptunium too high and the empty ones too low, so the real gap may be much wider than r²SCAN's, as it was by 1.5 to 2 eV in our tests of three dioxides.", "r²SCAN can choose the wrong magnetic order, or give one to a crystal that really has none."], "caution": "Some of these results are doubtful; see the notes after them.", "structure": {"cell": {"a": 8.303, "c": 8.562}, "sites": [["K", "8f", 0.25, 0.25, 0.25], ["Cu", "2a", 0, 0, 0], ["Np", "2b", 0, 0, 0.5], ["Np", "4c", 0, 0.5, 0], ["O", "4d", 0, 0.5, 0.25], ["O", "4e", 0, 0, 0.2806], ["O", "8i", 0.2576, 0, 0], ["O", "8j", 0.2446, 0.5, 0]], "relaxed_in": "r²SCAN", "starting_structure": "a calculated one from the Alexandria database"}, "values": {"electron_mass_mₑ": 4.5, "electron_masses_by_direction_mₑ": {"in the ab plane": 3.0, "along c": "over 50"}, "electron_density_of_states_mass_mₑ": 4.2, "effective_density_of_conduction_states_at_300_K_per_cm3": 2.2e+20, "distance_to_the_next_conduction_band_of_its_spin_eV": 0.91, "distance_to_the_conduction_bottom_of_the_other_spin_eV": 0.73, "hole_mass_mₑ": "over 50", "hole_masses_by_direction_mₑ": {"in the ab plane": "over 50", "along c": "over 50"}, "hole_density_of_states_mass_mₑ": 18, "effective_density_of_valence_states_at_300_K_per_cm3": 2e+21, "distance_to_the_next_valence_band_of_its_spin_eV": 0.18, "distance_to_the_valence_top_of_the_other_spin_eV": 0.17}, "ground_state": {"method": "r²SCAN", "program": "dft", "energy_above_hull_meV_per_atom": 50, "magnetic_order": "ferrimagnetic"}, "notes_on_the_results": {"notes": ["Electrons: 3.02 mₑ in the ab plane and 140 along c, with a harmonic mean of 4.49. Their density-of-states mass, that of one band with both spins which would hold as many carriers as all their valleys do, is 4.23 mₑ. At the edge's own wavevector, the next band of its spin lies 1.14 eV higher. Among the states within 0.1 eV of the edge, that vertical distance falls to about 0.91 eV. The other spin's edge lies about 0.73 eV higher.", "Holes: 420 mₑ in the ab plane and 390 along c, with a harmonic mean of 410. Their density-of-states mass, that of one band with both spins which would hold as many carriers as all their valleys do, is 18.5 mₑ. At the edge's own wavevector, the next band of its spin lies 0.35 eV lower. Among the states within 0.1 eV of the edge, that vertical distance falls to about 0.18 eV. The other spin's edge lies about 0.17 eV lower.", "The gap of these bands, 0.69 eV, is well under HSE06's, 2.92, so their edges may be other states than the real ones, or have other shapes.", "The remaining notes are on the crystal's structure and ground state.", "The crystal's relaxation began in space group Im-3m with 20 atoms in the primitive cell, and didn't keep that symmetry."], "on_the_method": {"known_error": "We have no test on magnets or on bands as narrow as its electrons' and holes', whose masses depend strongly on the functional, and whose real carriers often hop as small polarons."}}, "run_times": {"this_property": ["r²SCAN single point with band energies, 5 runs (20 atoms, 6×6×6 k-mesh, spin-polarised): from 62 s (bands at 139 k-points) to 1.9 min (bands at 320 k-points) on 16 vCPUs (Intel Xeon), summing to 7.1 min.", "BoltzTraP2, band interpolation and Boltzmann transport (20 atoms, 6 bands, 139 irreducible k-points): 5 s on 4 vCPUs (AMD EPYC).", "Together these used 1.9 vCPU-hours."]}}